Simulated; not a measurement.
{"formula": "BaZrF6", "space_group": "Cmme", "property": "point defect", "of": {"defect": "interstitial F"}, "method": {"name": "HSE06 supercell at one k-point, with the atoms held where r²SCAN left them after a search in PBEsol, and corrected for its size", "program": "VASP 6.6.1, with our DFT code for the band gap and the permittivities, and pydefect 0.10.1 for the correction"}, "notes": ["Charges from +1 to −1 were calculated, in a supercell of 96 atoms whose images lie 10.9 Å apart. There, at one mean-value k-point, away from Γ, VASP relaxed eleven defect structures with PBEsol, and then, with r²SCAN, the best at each charge that the defect held. A relaxation stops, often at its first step in the second functional, once it is predicted to gain under 4 meV more in the first or 8 meV in the second, and that gain is counted. One that runs out of steps may have up to 50 meV left. The size correction (after Kumagai and Oba) uses a static permittivity of 8.8 to 13.8 by axis.", "Each charge's spin was chosen at a k-point that splits degenerate levels, and in PBEsol unless another came close there, so a higher one may be the true one. Only its likeliest places were calculated, so a lower one may have been missed. Only the nearest neighbours are listed, so longer bonds may be left out.", "The remaining notes are on the crystal's structure and ground state.", "A real form can lie above another if it is made at high pressure or temperature. DFT can also misrank two forms, as r²SCAN puts rutile above anatase, and hcp Co above bcc.", "The gap of a halide in r²SCAN is typically 25 to 35% too narrow, by our tests."], "caution": "Some of these results are doubtful; see the notes after them.", "values": {"host_band_gap_eV": 8.72, "stable_charges": [1, 0, -1], "transition_levels": [{"charges": "+1/0", "above_valence_band_eV": 0.94, "below_conduction_band_eV": 7.77}, {"charges": "0/-1", "above_valence_band_eV": 2.35, "below_conduction_band_eV": 6.37}]}, "structure": {"cell": {"a": 7.626, "b": 11.514, "c": 5.464}, "sites": [["Ba", "4g", 0, 0.25, 0.4377], ["Zr", "4a", 0.25, 0, 0], ["F", "8m", 0, 0.0658, 0.1586], ["F", "16o", 0.1924, 0.1265, 0.7518]], "relaxed_in": "r²SCAN", "starting_structure": "a measured one from the Crystallography Open Database"}, "ground_state": {"method": "r²SCAN", "program": "our DFT code", "energy_above_hull_meV_per_atom": 9, "magnetic_order": "none"}, "notes_on_the_results": {"notes": ["VASP then ran HSE06 on three of the defect's structures and on the perfect cell, with the atoms held. Those are the states that were stable in r²SCAN or might become so, and the hybrid hasn't tested any other charge. The valence-band top is the perfect cell's highest level, moved by r²SCAN's step from its k-point to the true top, and the gap of 8.7 eV is HSE06's by our DFT code.", "As the Fermi level rises through the gap, the defect's charge goes from +1 to 0, then −1. (+1/0) lies 0.94 eV above the valence-band top and 7.77 eV below the conduction-band bottom. (0/−1) lies 2.35 eV above the valence-band top and 6.37 eV below the conduction-band bottom.", "Counting from the valence-band top, the study from r²SCAN's energies, in the same gap, has (+1/0) at 1.21 eV; (0/−1) at 2.42 eV.", "At a charge of −1, it has 1 Zr at 2.05 Å, 2 F at 2.39 to 2.46 Å and 1 Ba at 2.78 Å, and one F atom has moved 1.0 Å away from it. At a charge of 0, with one unpaired electron and 96% of the atoms' spin on two F, it has 1 F at 1.93 Å and 1 Zr at 2.20 Å, and one F atom has moved 0.8 Å away from it. At a charge of +1, it has 2 F at 1.70 Å.", "In the study in r²SCAN, the last hole at a charge of +1 is bound hardly more deeply, if at all, than one that traps itself in the perfect crystal, which gains 2.06 eV with its self-interaction avoided. So it may belong or pass to the host, and that charge may not be stable. HSE06 often makes so wide a gap too narrow, by a few tenths of an eV or, in the widest, by over 2 eV, so levels may lie further from one edge or both than is given, and one just inside the true gap may be missed.", "The remaining notes are on the crystal's structure and ground state.", "The crystal lies 9 meV per atom above another structure of this formula, a measured one (COD 2106543) in space group P2_1/c."], "on_the_method": {"known_error": "This sort of defect wasn't checked systematically, but donors' levels deeper than 0.1 eV were 0.3 eV from measured ones on average, and anion vacancies' 0.5 eV."}}, "run_times": {"this_property": ["Our DFT code, r²SCAN single point (16 atoms, 48 k-points): 11 s on 4 vCPUs (AMD EPYC).", "Our DFT code, HSE06 single point with band energies (16 atoms, 36 k-points, bands at 3 k-points): 67 s on 16 vCPUs (AMD EPYC).", "Our DFT code, r²SCAN single point with band energies (16 atoms, 90 k-points, bands at 4 k-points): 16 s on 4 vCPUs (AMD EPYC).", "Our DFT code, r²SCAN DFPT Γ-point phonons, permittivity and Born charges with their ground state (16 atoms, 48 k-points, further k-points of its own for the field's response): 29 s on 16 vCPUs (AMD EPYC).", "pydefect, finite-size charge corrections, 14 runs: 2 to 3 s each on 4 vCPUs, summing to 31 s.", "Its runs, timed or not, include those on the perfect crystal, and the semilocal search for the defect's structures."]}}